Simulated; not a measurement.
{"formula": "Rb2Zn3S4", "space_group": "Ibam", "property": "dielectric response", "method": {"name": "r²SCAN perturbation theory, at 0 K", "program": "dft", "known_error": "In our tests against measurements, in r²SCAN, electronic permittivities of main-group and closed-shell compounds were typically 4% too high (65 crystals), and static ones under 20 were 4% off (85, mostly measured at room temperature)."}, "notes": ["The indices and the reflectance, at normal incidence, hold well below the gap and above the vibrations, and the polarisability is by Clausius and Mossotti's relation. A single permittivity is a mean over directions, and the single index and the reflectance follow from the mean electronic permittivity. The principal indices are listed lowest first, and the birefringence is their spread.", "Tensors have x along a and y in the plane of a and b, and a Born tensor is that of the atom at its site's listed position, with a row for each direction of the field. An element's sites are numbered in the structure's order.", "The listed frequencies are harmonic, at Γ and transverse, with each degenerate set given once. Stability away from Γ wasn't calculated.", "The remaining notes are on the crystal's structure and ground state.", "The gap in r²SCAN is typically 20 to 30% too narrow, by our tests."], "caution": "Some of these results are doubtful; see the notes after them.", "structure": {"cell": {"a": 5.747, "b": 11.108, "c": 13.54}, "sites": [["Rb", "8j", 0.2337, 0.379, 0], ["Zn", "4a", 0, 0, 0.25], ["Zn", "8g", 0, 0.2754, 0.25], ["S", "16k", 0.2218, 0.1326, 0.1517]], "relaxed_in": "r²SCAN", "starting_structure": "a calculated one from the Materials Project"}, "values": {"static_permittivity": 9.13, "electronic_permittivity": 4.2, "ionic_permittivity": 4.93, "refractive_index": 2.05, "principal_refractive_indices": [1.939, 2.095, 2.111], "birefringence": 0.172, "reflectance_below_the_gap": 0.119, "electronic_polarisability_Å3_per_formula_unit": 26.6, "static_permittivity_tensor": [[10.0, 0, 0], [0, 9.23, 0], [0, 0, 8.14]], "electronic_permittivity_tensor": [[4.46, 0, 0], [0, 4.39, 0], [0, 0, 3.76]], "born_charges_e": [{"site": "Rb", "mean": 1.33, "tensor": [[1.2, 0.1, 0], [0.02, 1.2, 0], [0, 0, 1.6]]}, {"site": "Zn1", "mean": 1.78, "tensor": [[1.7, 0, 0], [0, 2.61, 0], [0, 0, 1.03]]}, {"site": "Zn2", "mean": 1.72, "tensor": [[2.3, 0, 0.39], [0, 1.77, 0], [0.1, 0, 1.08]]}, {"site": "S", "mean": -1.97, "tensor": [[-2.17, -0.23, 0.1], [-0.32, -2.14, -0.25], [0.15, -0.19, -1.6]]}], "infrared_active_frequencies_cm-1": [59, 62, 66, 74, 77, 90, 92, 100, 117, 155, 184, 192, 194, 264, 270, 274, 287, 301, 307], "permittivity_that_each_adds": [0.4, 0.03, 0.24, 0.25, 0.05, 1.09, 0.02, 0.01, 0.0, 0.02, 0.02, 0.78, 1.01, 0.23, 0.17, 0.26, 0.16, 0.07, 0.11], "other_optical_frequencies_cm-1": [59, 59, 59, 63, 66, 77, 82, 91, 95, 100, 100, 100, 103, 108, 129, 159, 161, 187, 196, 206, 218, 229, 253, 264, 266, 279, 281, 309, 311, 312, 312, 337], "highest_polar_longitudinal_frequency_cm-1": 330}, "ground_state": {"method": "r²SCAN", "program": "dft", "energy_above_hull_meV_per_atom": 0, "magnetic_order": "none"}, "notes_on_the_results": {"notes": ["The k-mesh may be coarse for the vibrations. It wasn't refined further, since a small error in their forces would change the static permittivity by under 4%.", "Of the 4.93 that the ions add to the mean permittivity, 1.09 comes from the vibration at 90 cm⁻¹ (kinetic energy 62% Rb, 20% Zn and 19% S), 1.01 from that at 194 cm⁻¹ (74% S and 25% Zn) and 0.78 from that at 192 cm⁻¹ (76% S and 24% Zn). The lowest vibration that adds 0.1 or more is at 59 cm⁻¹ (66% Rb and 25% Zn), and adds 0.40. The polar vibrations' mean frequency, weighted by what each adds and taken over inverse squares, is 107 cm⁻¹.", "The lowest optical vibration's kinetic energy is 92% Rb, and the highest one's 73% S and 27% Zn.", "The structure's symmetry forbids piezoelectricity."]}, "run_times": {"this_property": ["r²SCAN DFPT Γ-point phonons, permittivity and Born charges with their ground state (18 atoms, 24 k-points, further k-points of its own for the field's response): 6 s on one H100 GPU."]}}